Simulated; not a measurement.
{"material": "amorphous Zn₆₆In₂₉Si₅ oxide", "family": "amorphous oxide semiconductors", "design": {"base": "Zn", "second": "Si", "second_percent": 5, "third": "In", "third_percent": 29, "fourth": null, "fourth_percent": 0}, "nominal_atomic_percent": {"In": 13.21, "O": 54.44, "Si": 2.28, "Zn": 30.07}, "method": "One cell of this glass, which learned potentials quenched from the melt and DFT then relaxed. One cell's values scatter about the glass's. Springs kept the hot anions from pairing. So fast a quench leaves more disorder than a real glass has, and the composition may really crystallise or unmix. VASP then calculated the cells in r²SCAN+rVV10 at one k-point, without spin. A cell counts as relaxed if no force is over 0.15 eV/Å. A learned potential proposes how the ions follow a strain or a field, and directions in which it slides are pinned. That can leave one cell's modulus a fifth too high. The moduli are Voigt's averages, an upper bound. Neighbours are counted within 1.32 times the cation's usual distance to its three nearest anions, and their means are over the cations. The mean bond length averages each kind of bond's median. The formation energy is from the elements' crystals and molecules, whose runs had their own cutoff and k-meshes, with no correction. The electrons' responses are plain r²SCAN's. ε∞ is from our DFT code, by perturbation theory on a 3×3×3 mesh, with the cells as VASP had relaxed them. The ions' part of κ is VASP's, with Born charges from a finite field at one k-point. The spectrum is VASP's, of independent electrons on a 3×3×3 mesh, with the empty bands raised by HSE06's shift. Tauc's line is fitted where α is 30,000 to 200,000 per cm, and no gap is given where it ends well below the cells' lowest transitions. The index is at 633 nm, from our DFT code's ε∞, with that spectrum's dispersion.", "check_against_measurements": {"summary": "Against measurements on dense films and bulk glasses of oxides and oxynitrides, this method's mean error, and its root-mean-square error in a change, were: density 1% low and 5% (45 cases); Young's modulus 18% low and 21% (29 cases); index 1% high and 3% (34 cases); dielectric constant κ 3% low and 37% (76 cases); Tauc gap 13% low and 23% (31 cases, and 1 with no value). Over amorphous materials of all sorts, they were 1% high and 2% for 50 bond lengths, and 1% high and 13% for 53 coordination numbers. No formation energy or thermal conductivity was compared. Those cases had ε∞ from VASP's finite field at one k-point, so the index and κ with our DFT code's ε∞ haven't been compared with measurements.", "properties": {"density": {"bar": "met", "least_change_taken_as_resolved": "12%"}, "Young's modulus": {"bar": "missed, with an error in a change of 21% (23% among films), against a bar of 11% and 64% for predicting no change", "least_change_taken_as_resolved": "26%"}, "refractive index": {"bar": "missed, with an error in a change of 4.1% among films, against a bar of 3.5% and 19% for predicting no change", "least_change_taken_as_resolved": "7%"}, "dielectric constant κ": {"bar": "missed, with an error in a change of 37% (45% among films), against a bar of 15% and 90% for predicting no change", "least_change_taken_as_resolved": "57%"}, "mean bond length": {"bar": "missed, with an error in a change of 2.7% among films, against a bar of 2% and 22% for predicting no change", "least_change_taken_as_resolved": "4%"}, "mean coordination number": {"bar": "missed, with an error in a change of 13% (15% among films), against a bar of 10% and 69% for predicting no change", "least_change_taken_as_resolved": "17%"}}}, "atoms_in_the_cell": {"In": 14, "O": 56, "Si": 2, "Zn": 31}, "density_g_per_cm3": 5.92, "youngs_modulus_gpa": 90.378, "mean_coordination": 4.383, "mean_bond_length_angstrom": 2.023, "formation_energy_ev_per_atom": -1.692, "static_dielectric_constant": 14.02, "refractive_index": 2.202, "bulk_modulus_gpa": 94.933, "shear_modulus_gpa": 33.69, "electronic_dielectric_constant": 4.402, "hse06_gap_between_levels_at_gamma_ev": 2.118, "failures": [], "structure_from_the_learned_potential": {"cubic_cell_side_angstrom": 10.95, "positions_angstrom": {"In": [[4.554, 2.564, 10.496], [8.594, 9.008, 2.22], [1.814, 10.012, 6.45], [0.857, 4.036, 5.615], [1.637, 1.321, 9.124], [9.768, 6.633, 9.528], [9.992, 2.892, 3.124], [4.533, 1.502, 6.878], [4.811, 4.967, 8.243], [6.276, 3.288, 2.406], [5.533, 7.378, 3.947], [3.338, 1.657, 3.628], [10.013, 9.739, 8.398], [7.964, 2.71, 5.625]], "O": [[9.929, 7.581, 5.105], [4.001, 8.077, 2.648], [3.683, 1.355, 8.978], [3.129, 0.642, 5.595], [9.953, 1.886, 5.198], [3.475, 4.327, 9.928], [6.038, 6.643, 7.838], [7.897, 6.361, 10.358], [6.649, 8.017, 2.137], [3.041, 6.195, 7.987], [2.235, 7.892, 0.136], [2.982, 5.141, 1.648], [0.507, 0.285, 7.699], [1.958, 3.325, 4.035], [0.314, 5.322, 9.785], [7.354, 6.818, 4.912], [9.403, 6.539, 7.417], [6.442, 1.278, 5.771], [5.889, 9.007, 5.257], [4.174, 5.923, 4.825], [9.152, 6.715, 2.337], [7.581, 10.351, 0.889], [1.299, 6.786, 3.31], [6.85, 0.674, 9.542], [9.36, 0.162, 9.961], [8.554, 1.974, 7.581], [6.119, 5.043, 1.261], [10.31, 8.497, 10.002], [0.357, 8.429, 7.236], [8.224, 10.054, 4.011], [10.183, 4.598, 4.391], [6.067, 3.594, 9.306], [4.506, 10.261, 0.25], [7.945, 3.13, 3.522], [8.702, 10.015, 6.754], [5.393, 10.627, 7.59], [6.054, 2.02, 0.865], [4.139, 3.534, 6.845], [3.051, 8.633, 5.426], [0.421, 10.072, 4.787], [1.288, 10.831, 10.722], [10.277, 1.143, 2.147], [0.057, 4.083, 1.655], [0.926, 6.07, 6.251], [6.922, 4.346, 6.223], [4.887, 7.227, 10.435], [10.682, 9.179, 2.083], [8.617, 3.301, 10.744], [3.213, 2.114, 1.247], [7.66, 9.156, 9.382], [4.722, 3.313, 3.759], [0.958, 3.22, 7.536], [2.364, 10.871, 2.8], [3.197, 9.25, 8.174], [4.994, 0.151, 3.208], [0.77, 2.53, 10.506]], "Si": [[10.653, 7.137, 6.499], [7.832, 10.528, 10.234]], "Zn": [[6.558, 7.584, 9.436], [8.919, 6.029, 4.193], [2.457, 7.091, 1.823], [10.424, 1.95, 7.206], [4.341, 5.562, 0.357], [7.783, 2.373, 9.305], [10.599, 0.996, 0.291], [2.831, 0.164, 0.914], [0.704, 8.998, 0.312], [5.835, 0.207, 1.449], [7.504, 6.437, 1.377], [10.909, 5.77, 2.475], [0.469, 10.852, 2.959], [7.938, 8.652, 5.485], [4.455, 10.409, 9.275], [7.508, 6.072, 6.767], [6.396, 10.785, 4.469], [3.056, 7.679, 9.365], [4.947, 8.478, 0.987], [10.362, 3.911, 10.696], [7.259, 0.23, 7.461], [1.806, 4.766, 8.719], [5.196, 4.294, 5.405], [3.561, 9.646, 3.753], [3.203, 4.783, 3.508], [4.623, 9.059, 6.72], [2.84, 6.785, 6.101], [7.192, 4.55, 10.555], [9.633, 10.872, 5.153], [0.37, 8.332, 3.857], [1.89, 3.536, 1.045]]}}, "structure_relaxed_by_dft": {"cubic_cell_side_angstrom": 10.876, "positions_angstrom": {"In": [[4.558, 2.526, 10.414], [8.564, 8.951, 2.179], [1.873, 9.906, 6.446], [0.915, 3.954, 5.605], [1.642, 1.377, 9.024], [9.68, 6.619, 9.479], [9.944, 2.889, 3.124], [4.5, 1.457, 6.806], [4.771, 4.947, 8.128], [6.267, 3.292, 2.399], [5.493, 7.323, 3.906], [3.328, 1.63, 3.557], [9.961, 9.686, 8.349], [7.897, 2.774, 5.64]], "O": [[9.829, 7.513, 5.075], [3.986, 8.031, 2.621], [3.687, 1.332, 8.899], [3.086, 0.635, 5.525], [9.871, 1.895, 5.153], [3.448, 4.269, 9.852], [5.823, 6.835, 7.638], [7.783, 6.343, 10.233], [6.626, 7.982, 2.108], [3.002, 6.134, 7.921], [2.167, 7.793, 0.131], [2.933, 5.11, 1.623], [0.53, 0.266, 7.64], [1.938, 3.258, 3.978], [0.296, 5.313, 9.713], [7.282, 6.675, 4.82], [9.275, 6.474, 7.379], [6.408, 1.311, 5.722], [5.919, 8.908, 5.224], [4.148, 5.865, 4.779], [9.128, 6.661, 2.287], [7.549, 10.301, 0.874], [1.353, 6.74, 3.376], [6.745, 0.708, 9.466], [9.275, 0.231, 9.855], [8.501, 1.981, 7.53], [6.047, 5.037, 1.264], [10.159, 8.485, 10.004], [0.345, 8.327, 7.229], [8.199, 9.994, 3.966], [10.194, 4.577, 4.384], [6.021, 3.607, 9.206], [4.507, 10.19, 0.232], [7.914, 3.357, 3.568], [8.659, 9.947, 6.703], [5.351, 10.481, 7.484], [6.06, 2.021, 0.866], [4.03, 3.489, 6.776], [3.104, 8.534, 5.423], [0.457, 10.007, 4.797], [1.27, 10.77, 10.603], [10.168, 1.133, 2.146], [0.063, 4.064, 1.656], [0.888, 5.977, 6.246], [6.782, 4.335, 6.374], [4.829, 7.187, 10.335], [10.642, 9.113, 2.099], [8.535, 3.283, 10.72], [3.218, 2.081, 1.234], [7.587, 9.138, 9.274], [4.7, 3.277, 3.722], [0.985, 3.14, 7.526], [2.359, 10.762, 2.754], [3.157, 9.165, 8.136], [4.976, 0.149, 3.2], [0.765, 2.537, 10.44]], "Si": [[10.547, 7.052, 6.473], [7.758, 10.502, 10.146]], "Zn": [[6.466, 7.589, 9.336], [8.828, 5.885, 4.112], [2.444, 7.064, 1.838], [10.356, 1.889, 7.145], [4.282, 5.533, 0.33], [7.744, 2.377, 9.24], [10.528, 1.004, 0.291], [2.816, 0.129, 0.872], [0.696, 8.957, 0.323], [5.816, 0.211, 1.457], [7.465, 6.394, 1.358], [0.021, 5.739, 2.507], [0.476, 10.8, 2.965], [7.939, 8.552, 5.399], [4.436, 10.312, 9.187], [7.383, 6.117, 6.717], [6.37, 10.694, 4.472], [2.987, 7.605, 9.298], [4.954, 8.428, 0.976], [10.276, 3.913, 10.645], [7.193, 0.194, 7.396], [1.788, 4.722, 8.68], [5.145, 4.24, 5.36], [3.546, 9.578, 3.781], [3.176, 4.741, 3.469], [4.739, 8.72, 6.799], [2.782, 6.704, 6.022], [7.116, 4.536, 10.488], [9.587, 10.804, 5.129], [0.387, 8.281, 3.873], [1.888, 3.508, 1.012]]}}, "run_times": ["melt and quench on the learned potential PET-MAD-S 1.6, 6 runs (97 to 103 atoms): 3,738 to 7,495 s each on 4 vCPUs (Intel Xeon).", "r²SCAN response to a field in our DFT code, 4 runs (97 to 103 atoms): 25 to 31 s each on one H100."]}